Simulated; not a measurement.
{"formula": "Co7NiSi16", "space_group": "Fm-3m", "property": "vacancy", "of": {"defect": "Si vacancy", "site": ["Si", "32f", 0.1248, 0.1248, 0.1248], "charge": 0}, "method": {"name": "r²SCAN supercell, relaxed in a fixed cell", "program": "dft", "known_error": "In 25 pure metals the vacancy's energy was 0.3 eV from the measured one on average and up to 1.1 eV off; no alloy or metallic compound was checked, and of magnetic compounds only two oxides, whose O vacancies were 0.3 and 0.9 eV too high."}, "notes": ["It is in a supercell of 96 atoms that repeats every 10.6 Å.", "In the compound the chemical potential of Si is at most its element's, and wherever it is lower, the vacancy costs less by as much.", "An element's sites are numbered in the order in which the structure lists them."], "values": {"formation_energy_with_its_atom_put_in_its_element_eV": 2.39, "the_same_with_no_atom_moved_eV": 2.61, "element_as": "Si (space group Fd-3m)", "change_of_net_moment_muB": 0.0}, "structure": {"cell": {"a": 10.639}, "sites": [["Co", "4a", 0, 0, 0], ["Co", "24d", 0, 0.25, 0.25], ["Ni", "4b", 0.5, 0.5, 0.5], ["Si", "32f", 0.1248, 0.1248, 0.1248], ["Si", "32f", 0.3737, 0.3737, 0.3737]], "relaxed_in": "r²SCAN", "starting_structure": "an ordered model of a disordered alloy, made by putting other elements into a structure from the Materials Project or the Crystallography Open Database and relaxing it with the learned potential PET-OMat"}, "ground_state": {"method": "r²SCAN", "program": "dft", "energy_above_hull_meV_per_atom": 0, "magnetic_order": "none"}, "notes_on_the_results": {"notes": ["Of the sites that DFT relaxed, the cheapest is Si1.", "Relaxing moves the nearest atoms: 4 Co by 0.12 Å inwards on average; 6 Si by 0.03 Å outwards on average.", "A learned potential (PET-OMat) gave DFT its first guesses, and found no other low minimum by pushing the atoms around this vacancy. Also relaxed: Si2, 0.04 eV higher (its largest move is Ni's 0.12 Å)."]}, "run_times": {"this_property": ["The learned potential PET-OMat, relaxations of a supercell with a vacancy (95 atoms, 2 defect positions): 66 s on 16 vCPUs (AMD EPYC).", "r²SCAN relaxation in a fixed cell, 3 runs (3×3×3 k-mesh): from 69 s to 83 s (both of those: 95 atoms, 5 steps) on 16 vCPUs (AMD EPYC), summing to 3.8 min.", "r²SCAN single point, 9 runs: from 9 s (24 atoms, 8×8×8 k-mesh) to 2.9 min (95 atoms, 128 k-points) on 16 vCPUs (AMD EPYC), summing to 15 min.", "r²SCAN single point (24 atoms, 108 k-points): 13 s on 4 vCPUs (AMD EPYC).", "Together these used 5.4 vCPU-hours.", "Its runs, timed or not, include those on the perfect crystal, but not any shared ones behind its element's energy."]}}